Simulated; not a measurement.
{"formula": "Li2UZrO6", "space_group": "R3", "property": "band gap", "method": {"name": "HSE06, without phonons or spin–orbit coupling, but for the values that name the coupling", "program": "dft", "known_error": "In our three tests on gaps that end in an empty f level, HSE06 without spin–orbit coupling lay 0 to 1.1 eV above the measured optical gap."}, "notes": ["HSE06's band edges were sought on its k-mesh, at points where the ground state's bands lie at or near their edges, and where its own levels pointed to a narrower gap. So a place that symmetry doesn't fix is usually taken from those bands, and is only rough.", "The change that spin–orbit coupling makes to the gap is from HSE06 made self-consistent with it.", "Coordinates of k are in the reciprocal axes of the conventional cell."], "values": {"band_gap_eV": 3.9, "gap_type": "indirect", "valence_top_at": "near k = (0.32, −0.05, 0.67)", "conduction_bottom_at": "zone-boundary point k = (0.5, 0, 0.5)", "least_direct_gap_eV": 3.93, "least_direct_gap_at": "near k = (0.32, −0.05, 0.67)", "band_gap_with_spin_orbit_eV": 3.63, "least_direct_gap_with_spin_orbit_eV": 3.66}, "structure": {"cell": {"a": 5.314, "c": 14.478}, "sites": [["Li", "3a", 0, 0, 0], ["Li", "3a", 0, 0, 0.4938], ["U", "3a", 0, 0, 0.7151], ["Zr", "3a", 0, 0, 0.217], ["O", "9b", 0.0329, 0.3457, 0.7914], ["O", "9b", 0.0325, 0.6852, 0.2929]], "relaxed_in": "r²SCAN", "starting_structure": "a calculated one from the Alexandria database"}, "ground_state": {"method": "r²SCAN", "program": "dft", "energy_above_hull_meV_per_atom": 48, "band_gap_eV": 2.32, "band_gap_with_spin_orbit_eV": 2.08, "magnetic_order": "none"}, "notes_on_the_results": {"notes": ["At their nearest, the two edges' k-points lie 0.29 Å⁻¹ apart."]}, "run_times": {"this_property": ["HSE06 single point with band energies, 2 runs (10 atoms): 42 s (50 k-points, bands at 4 k-points) and 52 s (98 k-points, bands at 3 k-points) on 16 vCPUs (Intel Xeon).", "HSE06+SOC single point with band energies (10 atoms, 50 k-points, bands at 4 k-points): 2.3 min on 16 vCPUs (Intel Xeon).", "Together these used 62 vCPU-minutes."]}}